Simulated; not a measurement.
{"formula": "Sn4AsSe7", "space_group": "Cm", "property": "Bader charges", "method": {"name": "r²SCAN+rVV10, with Bader's analysis of the density", "program": "our DFT code", "known_error": "In our tests on over 100 crystals, our DFT code's and VASP's mean charges of an element differed by 0.01 e in the median, and by about 0.3 e at most, in perchlorates, where our DFT code's match a calculation with all the electrons."}, "notes": ["Sites are numbered by element in the order of the structure's list, and are given only where an element's atoms differ by 0.05 e or more.", "A Bader charge is not an oxidation state: in a salt it's usually smaller, and in an alloy it also counts how the atoms share the space.", "Our own script averages the atoms' charges, and gives any maximum of the density on a bond between two like atoms of a non-metal or metalloid to those atoms.", "Electrons between the atoms, as in an electride, count as an atom's unless the density has a maximum there.", "The values leave out spin–orbit coupling."], "values": {"mean_charges_e": {"Sn": 1.09, "As": 0.58, "Se": -0.71}, "charges_of_unlike_sites_e": {"Sn1": 1.32, "Sn2": 1.18, "Sn3": 0.93, "Sn4": 0.93, "Se1": -0.76, "Se2": -0.53, "Se3": -0.78, "Se4": -0.7, "Se5": -0.78, "Se6": -0.59, "Se7": -0.81}, "mean_basin_volumes_Å3": {"Sn": 21.6, "As": 18.8, "Se": 29.7}}, "structure": {"cell": {"a": 13.016, "b": 3.99, "c": 12.461, "beta": 104.36}, "sites": [["Sn", "2a", 0, 0, 0], ["Sn", "2a", 0.1032, 0, 0.4467], ["Sn", "2a", 0.3442, 0, 0.2023], ["Sn", "2a", 0.6662, 0, 0.827], ["As", "2a", 0.846, 0, 0.5632], ["Se", "2a", 0.0123, 0, 0.7909], ["Se", "2a", 0.2574, 0, 0.6443], ["Se", "2a", 0.3504, 0, 0.9737], ["Se", "2a", 0.4747, 0, 0.4902], ["Se", "2a", 0.6496, 0, 0.0472], ["Se", "2a", 0.726, 0, 0.3792], ["Se", "2a", 0.9966, 0, 0.2193]], "relaxed_in": "r²SCAN+rVV10", "starting_structure": "a calculated one from the Alexandria database"}, "ground_state": {"method": "r²SCAN+rVV10", "program": "our DFT code", "energy_above_hull_meV_per_atom": 62, "magnetic_order": "none"}, "run_times": {"this_property": ["Our DFT code, r²SCAN+rVV10 single point with Bader charges (12 atoms, 288 k-points): 32 s on 16 vCPUs (AMD EPYC)."]}}